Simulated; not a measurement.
{"formula": "SrPdCuSb2", "space_group": "P4/nmm", "property": "plasma frequency and Fermi velocity", "method": {"name": "r²SCAN", "program": "The DFT code and BoltzTraP2 26.3.1", "known_error": "In our tests on 28 metals, its plasma frequencies missed the measured ones by 13% in the median and were mostly too high, most of all in the magnets Fe and FeSn, at 1.7 and 2.6 times the measured."}, "notes": ["BoltzTraP2 interpolated the bands from 3969 irreducible k-points. The sums over the Fermi surface are at 300 K, without spin–orbit coupling. The plasma frequency is Drude's, unscreened. All electrons are taken to have one mean free path λ, which isn't calculated. Correlations that make electrons heavier are left out."], "structure": {"origin_choice": 2, "cell": {"a": 4.687, "c": 10.438}, "sites": [["Sr", "2c", 0.25, 0.25, 0.241], ["Pd", "2a", 0.75, 0.25, 0], ["Cu", "2c", 0.25, 0.25, 0.6253], ["Sb", "2b", 0.75, 0.25, 0.5], ["Sb", "2c", 0.25, 0.25, 0.8712]], "relaxed_in": "r²SCAN", "starting_structure": "a calculated one from the Open Quantum Materials Database"}, "values": {"plasma_frequency_eV": 4.02, "rms_fermi_velocity_1e5_m_per_s": 5.91, "resistivity_times_mean_free_path_1e-16_ohm_m2": 19.4, "lowest_plasma_frequency_eV": 3.44, "highest_plasma_frequency_eV": 4.29, "resistivity_times_mean_free_path_along_best_axis_1e-16_ohm_m2": 17.4, "resistivity_times_mean_free_path_along_worst_axis_1e-16_ohm_m2": 24.9}, "ground_state": {"method": "r²SCAN", "program": "dft", "energy_above_hull_meV_per_atom": 31, "magnetic_order": "none"}, "notes_on_the_results": {"notes": ["The plasma frequency is 4.29 eV in the ab plane and 3.44 along c, with a root mean square of 4.02. On their own k-mesh, these sums have 0.41 states per eV and atom at the Fermi level.", "The resistivity times λ is 17.4 × 10⁻¹⁶ Ω m² in the ab plane and 24.9 along c, with a harmonic mean of 19.4."]}, "run_times": {"this_property": ["r²SCAN single point with band energies (10 atoms, 196 k-points, bands at 40 k-points): 16 s on 4 vCPUs (AMD EPYC).", "r²SCAN single point with band energies, 14 runs (10 atoms, 196 k-points): from 10 s (bands at 105 k-points) to 31 s (bands at 320 k-points) on 16 vCPUs, summing to 5.1 min.", "BoltzTraP2, band interpolation and Boltzmann transport, 5 runs (10 atoms, 6 bands): from 5 s (40 irreducible k-points) to 27 s (1,470 irreducible k-points) on 4 vCPUs (AMD EPYC), summing to 57 s.", "BoltzTraP2, band interpolation and Boltzmann transport (10 atoms, 6 bands, 3,969 irreducible k-points): 93 s on 32 vCPUs (AMD EPYC).", "Together these used 2.3 vCPU-hours."]}}